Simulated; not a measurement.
{"formula": "CaAlTaO5", "space_group": "C2/c", "property": "point defect", "of": {"defect": "Si on Al's site"}, "method": {"name": "HSE06 supercell at one k-point, with the atoms held where r²SCAN left them after a search in PBEsol, and corrected for its size", "program": "VASP 6.6.1, with our DFT code for the band gap and the permittivities, and pydefect 0.10.1 for the correction"}, "notes": ["Charges from +1 to −1 were calculated, in a supercell of 80 atoms whose images lie 10.3 Å apart. There, at one mean-value k-point, away from Γ, VASP relaxed eleven defect structures with PBEsol, and then, with r²SCAN, the best at each charge that the defect held. A relaxation stops, often at its first step in the second functional, once it is predicted to gain under 4 meV more in the first or 8 meV in the second, and that gain is counted. One that runs out of steps may have up to 50 meV left. The size correction (after Kumagai and Oba) uses a static permittivity of 12 to 55 by axis.", "Only the nearest neighbours are listed, so longer bonds may be left out.", "In such a compound of Ta, HSE06's gap may be too wide as well as too narrow, and the levels' depths err with it.", "The remaining notes are on the crystal's structure and ground state.", "In a wide-gap oxide of Ti, V, Nb, Ta, Mo or W, the gap in r²SCAN is typically 0 to 15% below the measured edge of absorption, by our tests."], "caution": "Some of these results are doubtful; see the notes after them.", "structure": {"cell": {"a": 6.719, "b": 8.939, "c": 7.368, "beta": 114.4}, "sites": [["Ca", "4e", 0, 0.3325, 0.25], ["Al", "4e", 0, 0.6835, 0.25], ["Ta", "4a", 0, 0, 0], ["O", "4e", 0, 0.0744, 0.25], ["O", "8f", 0.1037, 0.2038, 0.6128], ["O", "8f", 0.1913, 0.4419, 0.9127]], "relaxed_in": "r²SCAN", "starting_structure": "a calculated one from the Materials Project"}, "values": {"host_band_gap_eV": 5.54, "stable_charges": [1, 0], "further_charges_may_be_stable": true, "transition_levels": [{"charges": "+1/0", "above_valence_band_eV": null, "below_conduction_band_eV": null}]}, "ground_state": {"method": "r²SCAN", "program": "our DFT code", "energy_above_hull_meV_per_atom": 7, "magnetic_order": "none"}, "notes_on_the_results": {"notes": ["VASP then ran HSE06 on two of the defect's structures and on the perfect cell, with the atoms held. Those are the states that were stable in r²SCAN or might become so, and the hybrid hasn't tested any other charge. The valence-band top is the perfect cell's highest level, moved by r²SCAN's step from its k-point to the true top, and the gap of 5.5 eV is HSE06's by our DFT code. These values leave out spin–orbit coupling, which narrows the ground state's gap by 0.05 eV.", "As the Fermi level rises through the gap, the defect's charge goes from +1 to 0. (+1/0) isn't settled: at a charge of 0, the study in r²SCAN, with self-interaction taken out, traps its electron, and the hybrid binds it less than that study does, and by under 0.6 eV if at all, on a structure from that study. It isn't known whether the defect can turn negative.", "Counting from the valence-band top, the study from r²SCAN's energies, in the same gap, has (+1/0) at 4.82 eV. That study's energy at a charge of 0 isn't plain r²SCAN's, whose self-interaction tends to spread a carrier. The trapped electron's energy is taken from its orbital, as calculated in the same structure without that carrier.", "At a charge of +1, it has 4 O at 1.64 Å, where Al had 4 O at 1.76 Å.", "With self-interaction taken out, the study in r²SCAN traps an electron 0.73 eV from the conduction-band bottom, at a charge of 0. Methods can differ by half an eV or more on such a carrier, even on one structure.", "These further numbers aren't settled. A state at a charge of 0 isn't counted, since a carrier is bound less than in r²SCAN with its self-interaction taken out. If it is counted, then by HSE06's own states, at +1 and 0, (+1/0) lies 0.26 eV below the conduction-band bottom.", "No starting structure put a second electron into the first one's distortion, so a state with two may lie lower than any here, which would deepen its level or add one."], "on_the_method": {"known_error": "Twenty donors' levels were 0.13 eV from measured ones on average, but the eight deeper than 0.1 eV were 0.3 off and the worst 1.2."}}, "run_times": {"this_property": ["Our DFT code, r²SCAN single point (16 atoms, 48 k-points): 11 s on 4 vCPUs (Intel Xeon Platinum 8488C).", "Our DFT code, HSE06 single point with band energies (16 atoms, 30 k-points, bands at 2 k-points): 37 s on 16 vCPUs (AMD EPYC).", "Our DFT code, r²SCAN single point with band energies (16 atoms, 96 k-points, bands at 4 k-points): 16 s on 4 vCPUs (AMD EPYC).", "Our DFT code, r²SCAN DFPT Γ-point phonons, permittivity and Born charges with their ground state (16 atoms, 48 k-points, further k-points of its own for the field's response): 32 s on 16 vCPUs (AMD EPYC).", "pydefect, finite-size charge corrections, 16 runs: 2 to 4 s each on 4 vCPUs (AMD EPYC), summing to 47 s.", "Its runs, timed or not, include those on the perfect crystal, and the semilocal search for the defect's structures."]}}